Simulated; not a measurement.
{"defect": "interstitial O", "place": "1.5 Å into the amorphous SiO₂ from interface 3, the second interface of SiO₂ with Hf₀.₅Zr₀.₅O₂", "stack": "Hf₀.₅Zr₀.₅O₂/SiO₂ on Si(001)", "series": ["interstitial O in a stack of Hf₀.₅Zr₀.₅O₂/SiO₂ on Si(001), by its depth at interface 3, the second interface of SiO₂ with Hf₀.₅Zr₀.₅O₂"], "model": "The clean cell has 289 atoms and is 10.9 × 10.9 Å in the plane. It repeats 16 Å of Si, 6 Å of amorphous SiO₂, 10 Å of amorphous Hf₀.₅Zr₀.₅O₂ and 6 Å of amorphous SiO₂, with no vacuum. The cell is a periodic stack of 16 Å of Si(001), at its own r²SCAN lattice in the plane, and 10 Å of amorphous Hf₀.₅Zr₀.₅O₂, of about 7.5 g/cm³, with 6 Å of amorphous SiO₂ between them on each side. The channel's two faces have 24 Si–O and 4 Si–H bonds, and 2 Si–Si between their own atoms. The film has just enough oxygen to close every shell. The learned potentials NEP89 and PET-MAD melted the film and cooled it over about 160 ps, with restraints that kept the faces' chosen bonds, the layers and a small dipole, and kept it from crystallising. It was chosen from several such quenches for a clean gap and a weak field in the channel, in r²SCAN, as HfO₂/SiO₂ on Si(001), whose elements were then changed. r²SCAN made and undid 12 defects in it, to let it settle, and relaxed its atoms and its period. A real interface has many local structures, and this is only one model.", "method": "Plane-wave PAW DFT in our DFT code, with waves that fade out about a cutoff of 510 eV and end at 561, the one k-point (¼, ¼, ¼) and 0.01 eV of Gaussian smearing. The meta-GGA r²SCAN and the screened hybrid HSE06 each relaxed all the atoms, at a fixed lattice. The learned potential PET-MAD, which knows no charge, relaxed 74 starts near this site and proposed 31 forms. Rough neutral single points, and then the relaxed states' orbitals, suggested which charges could be stable with the Fermi level between about -1.6 and 2.7 eV on HSE06's scale below. No charge past ±4 was tried, nor past ±2 in a cell that differs from the clean one only by an O atom or an added H. r²SCAN relaxed the likeliest forms, and some that were built by rule, with the charge +2, +1, 0, −1 or −2. In each charge that it held, it also relaxed any new form among the lowest two that another learned potential found from those forms and 32 or more distortions. That search had two rounds, whose starts and forms are counted together, repeats included. The second had more and other distortions, and handed up to twice as many forms to r²SCAN. HSE06 relaxed the lowest of them and further starts, with the charge 0, −1 or −2. Each charge's lowest state was then solved again, in every functional, with a free spin and a search for lower electronic states. A charge counts only if it stays at the defect. Its periodic images are removed by this study's own solution of Komsa and Pasquarello's model, with a Gaussian charge and a fitted dipole between layers of calculated permittivity, lined up at the far atoms. As a check, HSE06 relaxed each state again in a cell of twice the area, without that search. A layer's band edges are calculated apart, in the same functional on a k-mesh, and lined up by the potential at its inner atoms. They are the bulk material's, and lack a thin layer's confinement, though a monolayer's are those of the lone sheet. A crystal's have r²SCAN's shift from spin–orbit coupling, which nothing else has, and a glass's lie in the tails of its bands. No energy has vibrations or temperature.", "known_errors": "Against 10 measured levels of dangling bonds at Si and SiC under SiO₂, HSE06 was 0.58 eV off on average (28% of the gap). That failed our check, as it did no better between like cases than predicting no change. On Si its +1/0 levels were on average 0.31 eV too low (28%), and its 0/−1 levels 0.13 eV too high (12%). On SiC those of a C adatom over a second-layer C, which may not be the measured centre, were 2.01 eV too high (62%). Against 46 measured levels of main-group defects in bulk crystals, placed in the middle of such stacks' channels, HSE06 gave a value for 43, and was 0.13 eV off on average (7% of the gap). That missed our marks, but beat predicting no change between like cases. Against 24 measured levels of transition metals placed likewise, HSE06 was 0.18 eV off on average (13% of the gap). That passed our check. Against 9 measured levels in insulators, which are less surely assigned, HSE06 gave a value for 7, and was 0.54 eV off on average (8% of the insulator's calculated gap), mostly too low. That missed our marks, but beat predicting no change between like cases. Against 36 measured valence offsets at insulators, HSE06 was 0.73 eV off on average (36% of their size), mostly too low. That missed our marks, but beat predicting no change between like cases. HSE06's isotropic hyperfine couplings were a median of 22% from 9 measured ones. That missed our marks, but beat predicting no change between like cases. This stack's HSE06 barrier for holes from Si into amorphous SiO₂, as a mean over its interfaces, is 0.60 eV (13%) under the median of 4 laboratories' measurements. This stack's HSE06 barrier for electrons from the valence edge of Si into amorphous SiO₂, as a mean over its interfaces, is 0.63 eV (15%) under the median of 2 laboratories' measurements. A 4×4 k-mesh moved r²SCAN's formation energies of seven defects by up to 0.03 eV (about 1%) in a stack on Si that is 12 Å wide, and a Si vacancy's by 0.18 eV (about 5%) in one of 11 Å. The search for forms had one round unless the method says two, and it can miss a lower one, above all in a glass. After one round, a harder search put some charge over 0.1 eV lower in r²SCAN in 18 of 70 random defects, by 0.55 eV on average (19% of those formation energies) and up to 1.3. After two, a third round did so in 8 of 50 others, by 0.47 eV on average (23% of those formation energies) and up to 1.0. A state with fewer than two unpaired electrons had our DFT code's light search for lower electronic states, and its standard one lowered none of 180 such states. In 139 defects, VASP's r²SCAN levels on the same structures differed by 0.02 eV on average (0.8% of the first layer's HSE06 gap).", "notes": ["A cell of twice the area moves HSE06's energy of charge −1 by -0.18 eV, so the values aren't converged to better than that.", "In a cell of twice the area, charge −1 and −2 relaxed to other bonds, which is part of its change there.", "The defect may have further levels in its own layer's wider gap, since a charge whose orbital lies in the bands of Si can't be kept on it here.", "At a level outside the gap of Si, one of the two charges would in time give its carrier to those bands. It stays at the defect here, since this thin cell's gap is wider or its own atoms hold it."], "conventions": "Edges, levels and orbitals count from each functional's own valence edge of Si, where that layer comes nearest to the defect. A formation energy has the Fermi level there, and exchanges atoms with O₂ molecules. Atoms keep their numbers in the clean stack. The near atoms' places count from the defect's centre, with z across the layers. Each is at its periodic image nearest that, so a bond may cross the cell's edge. An IAO charge is an atom's charge in our DFT code's intrinsic atomic orbitals. A distortion includes any shift of whole layers against each other, which so small a cell can exaggerate.", "band_edges_eV": {"HSE06": {"Si": {"valence": 0.0, "conduction": 1.13}, "amorphous Hf₀.₅Zr₀.₅O₂": {"valence": -3.29, "conduction": 2.02}, "amorphous SiO₂": {"valence": -3.84, "conduction": 3.64}}, "HISS": {"Si": {"valence": 0.0, "conduction": 1.41}, "amorphous Hf₀.₅Zr₀.₅O₂": {"valence": -3.7, "conduction": 2.41}, "amorphous SiO₂": {"valence": -4.36, "conduction": 4.19}}, "TASK": {"Si": {"valence": 0.0, "conduction": 1.0}, "amorphous Hf₀.₅Zr₀.₅O₂": {"valence": -3.05, "conduction": 1.95}, "amorphous SiO₂": {"valence": -3.61, "conduction": 4.89}}, "r²SCAN": {"Si": {"valence": 0.0, "conduction": 0.76}, "amorphous Hf₀.₅Zr₀.₅O₂": {"valence": -2.8, "conduction": 1.42}, "amorphous SiO₂": {"valence": -3.25, "conduction": 3.11}}, "G₀W₀ from HSE06, in the bulk crystal, on HSE06's scale, with no like correction to the defect's levels": {"known_error": "G₀W₀'s edges aren't shown to be better than the hybrids'. It has no vertex terms or vibrations, its gap of Si is 1.41 eV, or 26% over the 1.12 measured at room temperature, and a start from r²SCAN made seven crystals' gaps 6 to 15% narrower.", "Si": {"valence": -0.55, "conduction": 0.86}}}, "lowest held charges as the Fermi level rises through the gap of Si": {"HSE06": ["−2"], "HISS": ["−2"], "TASK": ["−2"], "r²SCAN": ["−2"]}, "charge_transition_levels": [{"charges": "0/−1", "eV": {"HSE06": -0.24, "HISS": 0.04, "TASK": -1.08, "r²SCAN": -0.77}, "against Si": {"under the valence edge": ["HSE06", "TASK", "r²SCAN"], "in the gap": ["HISS"]}, "in_HSE06": {"both_charges_can_be_the_lowest": false, "mass_weighted_distortion_angstrom_root_u": 7.1, "note": "The two charges differ in their bonds, so the distortion and any relaxation energy include that rebonding, which may have a barrier.", "from the edges of Si, eV": {"over_valence": -0.24, "under_conduction": 1.37}, "from the edges of amorphous Hf₀.₅Zr₀.₅O₂, eV": {"over_valence": 3.04, "under_conduction": 2.26}, "from the edges of amorphous SiO₂, eV": {"over_valence": 3.59, "under_conduction": 3.88}, "eV in a cell of twice the area": -0.34}}, {"charges": "0/−2", "eV": {"HSE06": -0.76, "HISS": -0.62, "TASK": -1.19, "r²SCAN": -1.1}, "against Si": {"under the valence edge": ["HSE06", "HISS", "TASK", "r²SCAN"]}, "in_HSE06": {"both_charges_can_be_the_lowest": true, "mass_weighted_distortion_angstrom_root_u": 14.2, "note": "The two charges differ in their bonds, so the distortion and any relaxation energy include that rebonding, which may have a barrier.", "from the edges of Si, eV": {"over_valence": -0.76, "under_conduction": 1.88}, "from the edges of amorphous Hf₀.₅Zr₀.₅O₂, eV": {"over_valence": 2.53, "under_conduction": 2.78}, "from the edges of amorphous SiO₂, eV": {"over_valence": 3.08, "under_conduction": 4.39}, "eV in a cell of twice the area": -0.71}}, {"charges": "−1/−2", "eV": {"HSE06": -1.27, "HISS": -1.28, "TASK": -1.3, "r²SCAN": -1.44}, "against Si": {"under the valence edge": ["HSE06", "HISS", "TASK", "r²SCAN"]}, "in_HSE06": {"both_charges_can_be_the_lowest": false, "mass_weighted_distortion_angstrom_root_u": 12.8, "note": "The two charges differ in their bonds, so the distortion and any relaxation energy include that rebonding, which may have a barrier.", "from the edges of Si, eV": {"over_valence": -1.27, "under_conduction": 2.39}, "from the edges of amorphous Hf₀.₅Zr₀.₅O₂, eV": {"over_valence": 2.02, "under_conduction": 3.29}, "from the edges of amorphous SiO₂, eV": {"over_valence": 2.57, "under_conduction": 4.9}, "eV in a cell of twice the area": -1.07}}], "U = E(q+1) + E(q−1) − 2E(q), in eV, by q": {"−1": {"HSE06": -1.02, "HISS": -1.32, "TASK": -0.22, "r²SCAN": -0.67}}, "charge_states": [{"charge": "0", "formation_energy_eV": {"HSE06": 1.01, "HISS": 0.97, "r²SCAN": 0.91}, "in_HSE06": {"net_spin_moment_mu_B": 0, "atoms": [{"atom": "O290", "bonds_angstrom": {"O145": 1.45, "Si198": 1.674}, "bond_angles_degrees": [100.0], "iao_charge": -0.46}, {"atom": "O145", "bonds_angstrom": {"O290": 1.45, "Hf266": 2.106, "Zr278": 2.216}, "bond_angles_degrees": [84.6, 96.8, 115.1], "iao_charge": -0.41, "iao_charge_in_the_clean_stack": -0.87}, {"atom": "Si198", "bonds_angstrom": {"O280": 1.577, "O223": 1.583, "O192": 1.659, "O290": 1.674}, "bond_angles_degrees": [93.9, 106.0, 112.0, 112.1, 114.3, 116.8], "iao_charge": 1.8, "iao_charge_in_the_clean_stack": 1.77}], "new_bonds_angstrom": {"O145–O290": 1.45, "Si198–O290": 1.67}, "broken_bonds_angstrom": {"O145–Si198": 2.4}, "largest_move_of_a_host_atom_angstrom": {"within 5 Å": 0.62, "beyond": 0.26}, "included_correction_for_periodic_images_eV": 0.0, "near_atoms_angstrom": {"O290": [0.0, 0.0, 0.0], "O145": [-0.65, 0.03, -1.29], "Si198": [1.6, 0.11, -0.48], "O192": [1.46, 1.69, -0.97], "Hf266": [-1.09, 2.03, -0.81], "O223": [2.46, -0.03, 0.84], "O209": [0.31, -2.66, 0.11], "O155": [-1.68, 1.81, 1.06], "O280": [2.02, -0.95, -1.57], "O157": [-2.65, -0.6, 0.65], "Zr278": [-2.75, -0.7, -1.31], "Si203": [-2.58, 0.62, 1.71], "O184": [-2.82, 1.36, -1.48], "O235": [-1.72, -2.55, -1.63], "Si228": [0.03, -3.12, 1.65], "Si181": [-0.36, -3.31, -1.23], "O112": [0.36, -2.1, 2.89]}}, "change of HSE06's formation energy in a cell of twice the area, eV": -0.08, "higher_forms_without_the_electronic_search": {"HSE06": [{"eV_higher": 0.14, "net_spin_moment_mu_B": 0, "new_bonds_angstrom": {"O155–O290": 1.45, "Si203–O290": 1.71, "Hf266–O290": 2.22}, "broken_bonds_angstrom": {"O155–Si203": 2.81}}], "r²SCAN": [{"eV_higher": 0.12, "net_spin_moment_mu_B": 0, "new_bonds_angstrom": {"O155–O290": 1.48, "Si203–O290": 1.72, "Hf266–O290": 2.22}, "broken_bonds_angstrom": {"O155–Si203": 2.81}}, {"eV_higher": 0.7, "net_spin_moment_mu_B": 0, "new_bonds_angstrom": {"O157–O290": 1.46, "Zr278–O290": 2.04}}, {"eV_higher": 0.94, "net_spin_moment_mu_B": 0, "new_bonds_angstrom": {"Si181–O290": 1.63, "Si198–O209": 1.76, "O209–Zr250": 2.1, "O209–O280": 1.53, "Si228–O290": 1.64}, "broken_bonds_angstrom": {"Si181–O209": 2.85, "O209–Si228": 3.97, "Zr250–O280": 2.9}}, {"eV_higher": 1.08, "net_spin_moment_mu_B": 0, "new_bonds_angstrom": {"O145–O290": 1.43, "Hf266–O290": 2.09, "Zr278–O290": 2.16}, "broken_bonds_angstrom": {"O145–Hf266": 3.14, "O145–Zr278": 3.1}}, {"eV_higher": 1.12, "net_spin_moment_mu_B": 0, "new_bonds_angstrom": {"O209–Zr250": 2.82, "O209–O290": 1.46, "Si228–O290": 1.66}, "broken_bonds_angstrom": {"O209–Si228": 2.49}}]}}, {"charge": "−1", "formation_energy_eV": {"HSE06": 0.76, "HISS": 1.01, "r²SCAN": 0.14}, "in_HSE06": {"net_spin_moment_mu_B": 1, "atoms": [{"atom": "O290", "bonds_angstrom": {"Si198": 1.619, "Hf266": 2.247}, "bond_angles_degrees": [104.1], "iao_charge": -0.71}, {"atom": "O145", "bonds_angstrom": {"Hf266": 2.016, "Zr278": 2.1}, "bond_angles_degrees": [98.4], "iao_charge": -0.57, "iao_charge_in_the_clean_stack": -0.87}, {"atom": "Zr136", "bonds_angstrom": {"O226": 1.963, "O124": 2.01, "O167": 2.037, "O288": 2.096, "O238": 2.117}, "iao_charge": 1.61, "iao_charge_in_the_clean_stack": 1.62}, {"atom": "O165", "bonds_angstrom": {"Zr148": 2.047, "Zr168": 2.164, "Zr274": 2.364}, "bond_angles_degrees": [103.7, 109.1, 114.4], "iao_charge": -0.83, "iao_charge_in_the_clean_stack": -0.82}, {"atom": "Si198", "bonds_angstrom": {"O223": 1.606, "O280": 1.606, "O290": 1.619, "O192": 1.683}, "bond_angles_degrees": [94.6, 103.9, 106.7, 110.8, 113.2, 127.1], "iao_charge": 1.78, "iao_charge_in_the_clean_stack": 1.77}], "new_bonds_angstrom": {"O165–Zr274": 2.36, "Si198–O290": 1.62, "Hf266–O290": 2.25}, "broken_bonds_angstrom": {"Zr136–O165": 2.86, "O145–Si198": 2.49}, "largest_move_of_a_host_atom_angstrom": {"within 5 Å": 0.89, "beyond": 0.56}, "hirshfeld_spins": {"O145": 0.51, "O290": 0.44}, "hyperfine_couplings_MHz": [{"atom": "O145", "isotope": "O-17", "isotropic": -72.9, "principal_values": [-251.5, 15.7, 17.2]}, {"atom": "O290", "isotope": "O-17", "isotropic": -59.1, "principal_values": [-216.7, 18.4, 21.2]}, {"atom": "Si198", "isotope": "Si-29", "isotropic": 23.7, "principal_values": [22.5, 23.8, 24.7]}, {"atom": "O226", "isotope": "O-17", "isotropic": -7.6, "principal_values": [-14.1, -4.4, -4.3]}], "localised_orbitals": [{"eV": -2.63, "spin": "up", "filling": 1.0, "share_on_the_near_atoms": 0.8, "largest_shares": {"O145": 0.35, "O290": 0.34, "O226": 0.08}}, {"eV": 1.16, "spin": "down", "filling": 0.0, "share_on_the_near_atoms": 0.89, "largest_shares": {"O145": 0.4, "O290": 0.38}}], "included_correction_for_periodic_images_eV": -0.04, "near_atoms_angstrom": {"O290": [0.08, 0.24, 0.35], "Si198": [1.51, 0.11, -0.41], "O145": [-0.71, 0.03, -1.54], "Hf266": [-0.98, 1.88, -0.77], "O192": [1.5, 1.69, -0.99], "O209": [0.29, -2.61, 0.11], "O280": [1.92, -0.98, -1.52], "O223": [2.62, -0.07, 0.73], "O155": [-1.77, 1.87, 1.07], "O157": [-2.67, -0.6, 0.65], "Zr278": [-2.68, -0.67, -1.33], "Si203": [-2.59, 0.63, 1.7], "O184": [-2.81, 1.37, -1.45], "O235": [-1.71, -2.57, -1.66], "Si228": [0.04, -3.1, 1.65], "Si181": [-0.35, -3.29, -1.22], "O112": [0.35, -2.1, 2.91], "O226": [-2.31, -0.87, -3.45], "O288": [0.04, 0.37, -4.93], "Zr136": [-1.88, -0.39, -5.3], "Zr148": [0.51, -4.17, -4.51], "Zr168": [1.34, -1.04, -5.93], "O165": [-0.12, -2.61, -5.68], "O167": [-2.82, -2.19, -5.47], "O124": [-3.26, 1.0, -5.74], "O238": [-1.38, 0.18, -7.28], "Zr274": [-0.54, -3.62, -7.77]}}, "change of HSE06's formation energy in a cell of twice the area, eV": -0.18}, {"charge": "−2", "formation_energy_eV": {"HSE06": -0.51, "HISS": -0.27, "r²SCAN": -1.3}, "in_HSE06": {"net_spin_moment_mu_B": 0, "atoms": [{"atom": "O290", "bonds_angstrom": {"Si198": 1.606, "Si228": 1.691}, "bond_angles_degrees": [136.3], "iao_charge": -0.91}, {"atom": "O145", "bonds_angstrom": {"Hf266": 1.932, "Zr278": 1.974}, "bond_angles_degrees": [102.2], "iao_charge": -0.7, "iao_charge_in_the_clean_stack": -0.87}, {"atom": "Si198", "bonds_angstrom": {"O290": 1.606, "O280": 1.61, "O223": 1.621, "O192": 1.728}, "bond_angles_degrees": [99.1, 103.8, 103.9, 109.5, 116.4, 120.8], "iao_charge": 1.78, "iao_charge_in_the_clean_stack": 1.77}, {"atom": "Zr250", "bonds_angstrom": {"O210": 1.958, "O280": 1.961, "O146": 2.141, "O159": 2.176, "O178": 2.234, "O153": 2.27}, "iao_charge": 1.67, "iao_charge_in_the_clean_stack": 1.68}, {"atom": "O258", "bonds_angstrom": {"Si222": 1.643, "Si131": 1.664}, "bond_angles_degrees": [130.1], "iao_charge": -0.91, "iao_charge_in_the_clean_stack": -0.9}], "new_bonds_angstrom": {"Hf126–O267": 2.34, "O165–Zr274": 2.36, "Si198–O290": 1.61, "Si228–O290": 1.69}, "broken_bonds_angstrom": {"O145–Si198": 2.58, "Zr250–O258": 2.86}, "largest_move_of_a_host_atom_angstrom": {"within 5 Å": 0.84, "beyond": 0.61}, "included_correction_for_periodic_images_eV": -0.01, "near_atoms_angstrom": {"O290": [0.54, -0.91, 0.93], "O145": [-0.8, 0.01, -1.26], "Si198": [1.52, -0.23, -0.15], "O192": [1.31, 1.42, -0.62], "Hf266": [-1.08, 1.89, -0.89], "O155": [-1.43, 1.66, 1.06], "O280": [1.87, -1.12, -1.44], "O157": [-2.76, -0.58, 0.67], "Si228": [0.26, -2.47, 1.52], "O223": [2.93, -0.1, 0.63], "Zr278": [-2.64, -0.69, -1.31], "Si203": [-2.47, 0.61, 1.72], "O209": [0.27, -3.09, -0.08], "O184": [-2.91, 1.37, -1.48], "O235": [-1.79, -2.68, -1.7], "O112": [0.39, -1.86, 3.14], "Si181": [-0.41, -3.45, -1.42], "O159": [0.59, -3.35, -2.71], "Zr250": [2.63, -2.67, -2.38], "O210": [2.53, -4.29, -1.29], "O178": [4.26, -1.24, -2.93], "O258": [4.79, -2.31, -0.53], "O146": [2.11, -2.4, -4.44], "Si222": [5.37, -1.38, -1.75], "Si131": [5.25, -2.4, 1.06], "O153": [4.06, -4.01, -3.52]}}, "change of HSE06's formation energy in a cell of twice the area, eV": 0.02, "higher_forms_without_the_electronic_search": {"HSE06": [{"eV_higher": 0.04, "net_spin_moment_mu_B": 0, "new_bonds_angstrom": {"Si3–O180": 1.68, "O165–Zr274": 2.27, "Si198–O290": 1.6, "Si203–O290": 1.65, "Hf204–O247": 2.29}, "broken_bonds_angstrom": {"O137–Hf204": 3.21, "O145–Si198": 2.72, "O180–Si203": 3.04}}], "r²SCAN": [{"eV_higher": 0.06, "net_spin_moment_mu_B": 0, "new_bonds_angstrom": {"Hf126–O267": 2.33, "O165–Zr274": 2.39, "Si198–O290": 1.63, "Si228–O290": 1.66}}, {"eV_higher": 0.11, "net_spin_moment_mu_B": 0, "new_bonds_angstrom": {"Hf126–O267": 2.28, "O165–Zr274": 2.35, "Si198–O290": 1.58, "Si228–O290": 1.64}, "broken_bonds_angstrom": {"Zr136–O165": 2.84, "O192–Si198": 2.99}}, {"eV_higher": 0.5, "net_spin_moment_mu_B": 0, "new_bonds_angstrom": {"O165–Zr274": 2.3, "Si198–O209": 1.87, "Si198–O290": 1.68, "Si228–O290": 1.64}, "broken_bonds_angstrom": {"Zr136–O165": 2.92, "O192–Si198": 3.15}}, {"eV_higher": 0.86, "net_spin_moment_mu_B": 0, "new_bonds_angstrom": {"O165–Zr274": 2.32, "Si198–O290": 1.58, "Hf266–O290": 2.14}, "broken_bonds_angstrom": {"Zr136–O165": 2.86, "O145–Si198": 2.66}}]}}], "to_add_to_HSE06's_formation_energies_eV": {"with O from amorphous SiO₂ that is in equilibrium with the element Si": 4.29}, "charges_tried_and_not_held": {"r²SCAN": {"+2": "a hole lay in the stack's own filled states, wholly or in part", "+1": "a hole lay in the stack's own filled states, wholly or in part"}}, "agreement_of_the_functionals": {"formation_energies_of_one_sign": "3 of 3"}, "run_times": ["r²SCAN relaxation in our DFT code (289 atoms): 153 s on 16 vCPUs (AMD EPYC).", "search of the defect's forms with the learned potential PET-MAD, 2 runs (290 atoms): 506 to 574 s each on 16 vCPUs (AMD EPYC).", "r²SCAN single point with a search for lower states in our DFT code (289 atoms): 189 s on 32 vCPUs (AMD EPYC).", "r²SCAN rough single points on the proposed forms in our DFT code, 8 runs (290 atoms): 154 to 287 s each on 16 vCPUs (AMD EPYC 9755, Intel Xeon 6975P-C).", "r²SCAN relaxation in our DFT code, 26 runs (289 to 290 atoms): 13 to 47 s each on one H100.", "relaxations with a learned potential, and not DFT, 6 runs (290 atoms): 10 to 18 s each on one shared H100.", "r²SCAN single point with a search for lower states in our DFT code, 3 runs (290 atoms): 19 to 29 s each on one H100.", "HSE06 relaxation in our DFT code (289 atoms): 484 s on 32 vCPUs (AMD EPYC).", "HSE06 single point with a search for lower states in our DFT code (289 atoms): 1,316 s on 32 vCPUs (AMD EPYC).", "HSE06 relaxation in our DFT code, 8 runs (290 to 579 atoms): 22 to 171 s each on one H100.", "HSE06 single point with a search for lower states in our DFT code, 3 runs (290 atoms): 69 to 76 s each on one H100.", "HISS single point with a search for lower states in our DFT code, 3 runs (290 atoms): 89 to 102 s each on one H100.", "HISS single point with a search for lower states in our DFT code (289 atoms): 1,552 s on 32 vCPUs (AMD EPYC).", "TASK single point with a search for lower states in our DFT code, 3 runs (290 atoms): 19 to 25 s each on one H100.", "TASK single point with a search for lower states in our DFT code (289 atoms): 173 s on 32 vCPUs (AMD EPYC).", "HSE06 relaxation in our DFT code (578 atoms): 70 s on one H200."]}